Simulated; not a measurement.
{"what": "The passage of one K atom through monolayer 1H-MoTe₂ with one Mo vacancy.", "series": ["Metals through monolayer 1H-MoTe₂ with one Mo vacancy (the metal changes)", "K through openings in monolayer 1H-MoTe₂ (the opening changes)", "K through sheets with one metal vacancy (the sheet changes)"], "method": "Plane-wave PAW DFT in our DFT code, with a smooth cutoff about 450 eV, Gaussian smearing of 0.01 eV, a dipole correction and a search for lower electronic states at each minimum and top. Structures, and every value that names no other method, are from r²SCAN+rVV10 on Γ alone, at its own lattice constant. The values of HSE06+rVV10, rev-vdW-DF2, RPBE are single points at those structures, and not their own minima or saddles. HSE06's rVV10 has our DFT code's own fitted damping. RPBE has no dispersion. Each value under energies includes the change that r²SCAN+rVV10 gave on a Γ-centred 3×3 k-mesh. The periodic cell is neutral, with one guest, and the sheet free-standing, with no substrate, metal film or field. Energies are static, with no zero-point or thermal terms, and with collinear spin and no spin–orbit coupling.", "search": "The learned potential PET-MAD-S 1.6 proposed the structures: it dropped the atom on up to ten spots of each face (or of one, where they're alike) and put it at 16 random places in the sheet, all within 2.6 Å of the defect's middle, and relaxed 3 ways through, of which 1 had its minima relaxed in DFT. The minima and tops given here were then relaxed in r²SCAN+rVV10, with every atom free and the cell fixed, the tops by a climbing elastic band. The atom was also dropped into the widest channel in r²SCAN+rVV10 itself. The path is the lowest over all those hops, which may be joined through copies by symmetry. Hops that looked far lower than the highest weren't climbed. No path was tried on which the atom stays behind in place of one of the sheet's, so a lower route may exist. The landings and the path were chosen on the coarser k-mesh. In choosing the deepest minimum, two more within 0.15 eV of the lowest were also compared on the finer one.", "lab_check": "The barriers are unchecked, as we found no measured one for a metal's passage through a known opening. Against related measurements, mostly on supported sheets or bulk crystals, r²SCAN+rVV10 missed two of our marks. Taking a top under the free atom's energy plus 0.3 eV as passable, it gave 4 of 5 reported outcomes (3 of them inferred with DFT's help), but not the only one that was blocked, Au at bilayer silica. For K on graphene it gave a binding 46% (0.46 eV) stronger, and a height just over 7% lower, than those on graphite, against marks of 25% and 7%. It met our marks on 6 bond lengths in graphene's holes (1.2% off on average; 4 are EXAFS fits of N-doped carbon powders) and on adatoms' sites and magnetism (5 of 6 right, but not Co's site).", "known_errors": "The search can miss a lower path or minimum. A second one, with other random starts and twice the effort, moved 5 of 58 random cases' barriers by over 0.1 eV: one down by 0.4 eV (53%), and four up by 8 to 14%. Another learned potential led DFT to a barrier over 0.1 eV lower in 2 of 27 (by 4 to 5%), and to such a deeper minimum in 1 of 28 (by 7% of its binding). Cells about twice as large moved 10 barriers by 0.05 eV on average (1.5% of their mean, but 45% of the smallest), and their binding energies by up to 7%, though the cases that depend most on the k-mesh weren't among them. In 4 cases VASP, on the same structures, differed by up to 0.02 eV in the barrier (at most 8%) and up to 0.13 eV in the binding energy (29% of that one).", "definitions": "A minimum counts if the guest has pulled none of the sheet's atoms from its place and lies within 3.4 Å of the defect's axis, or else only where no other was found. A landing is the lowest such one that an atom dropped from that side relaxed into, which can lie within the sheet, or at which the proposed paths stopped at over 2.3 Å from the middle on that side, if the way from there has the same top. A barrier is the path's top over that landing, so it leaves out the energy to get away again afterwards. The binding energy is the free atom's and the empty sheet's, less that of the deepest minimum that counts, which needn't lie on the path. A height is over the sheet's middle plane, as that lies about the atom. The solid metal is bcc K.", "empty_sheet": {"cell": "Te42Mo20", "unstrained_lattice_constant_A": 3.54, "faces_are_alike": true, "widest_straight_channel_radius_to_the_nuclei_A": 2.06, "cell_moment_muB": {"r²SCAN+rVV10": 4.0, "HSE06+rVV10": 4.0, "rev-vdW-DF2": 4.0, "RPBE": 4.0}, "highest_filled_and_lowest_empty_level_from_the_upper_vacuum_eV": {"r²SCAN+rVV10": [-4.87, -4.43], "HSE06+rVV10": [-5.09, -4.28]}, "about": "This is the lowest form that was found from starts near the plain cut. One whose atoms have hopped to other sites could be lower.", "largest_move_as_the_opening_relaxed_A": 0.32}, "free_atom_moment_muB": {"r²SCAN+rVV10": 1.0, "HSE06+rVV10": 1.0, "rev-vdW-DF2": 1.0, "RPBE": 1.0}, "outcome": "In r²SCAN+rVV10 the cell's moment is 5 μB at the upper landing and 1 at the top, so the barrier assumes that the spin changes freely on the way.", "energies": {"barrier_from_above_eV": {"r²SCAN+rVV10": 2.89, "HSE06+rVV10": 2.7, "rev-vdW-DF2": 2.61, "RPBE": 2.82}, "binding_energy_eV": {"r²SCAN+rVV10": 2.47, "HSE06+rVV10": 2.43, "rev-vdW-DF2": 2.13, "RPBE": 1.84}, "top_over_the_free_atom_eV": {"r²SCAN+rVV10": 0.43, "HSE06+rVV10": 0.27, "rev-vdW-DF2": 0.48, "RPBE": 0.98}, "deepest_minimum_over_the_solid_metal_eV": {"r²SCAN+rVV10": -1.55}, "top_over_the_solid_metal_eV": {"r²SCAN+rVV10": 1.35}, "deepest_minimum_over_an_adatom_on_the_perfect_sheet_eV": {"r²SCAN+rVV10": -0.95, "HSE06+rVV10": -0.86, "rev-vdW-DF2": -0.93, "RPBE": -1.02}, "top_over_an_adatom_on_the_perfect_sheet_eV": {"r²SCAN+rVV10": 1.94, "HSE06+rVV10": 1.83, "rev-vdW-DF2": 1.68, "RPBE": 1.8}}, "agreement": {"barrier_from_above": "The 4 functionals span 0.28 eV (10% of r²SCAN+rVV10's value), and agree on the sign.", "binding_energy": "The 4 functionals span 0.63 eV (26% of r²SCAN+rVV10's value), and agree on the sign.", "top_over_the_free_atom": "The 4 functionals span 0.71 eV (165% of r²SCAN+rVV10's value), and agree on the sign."}, "rates": {"about": "log₁₀ of the passages a second of an atom at the upper landing, by Arrhenius's law with an assumed, and not calculated, attempt frequency of 10¹³ per second. It leaves out getting away on the far side, and the atom's leaving by easier ways.", "at_100_C": {"r²SCAN+rVV10": -26.0, "HSE06+rVV10": -23.5, "rev-vdW-DF2": -22.3, "RPBE": -25.1, "spread_in_decades": 3.8}, "at_400_C": {"r²SCAN+rVV10": -8.6, "HSE06+rVV10": -7.2, "rev-vdW-DF2": -6.5, "RPBE": -8.1, "spread_in_decades": 2.1}}, "landing_from_above": {"height_A": 4.4, "nearest_neighbours_A": {"Te": [3.41, 3.41, 3.41]}, "guest_hirshfeld_moment_muB": 0.02, "guest_bader_charge_e": 0.87, "largest_move_of_a_sheet_atom_A": 0.24, "cell_moment_muB": {"r²SCAN+rVV10": 5.0, "HSE06+rVV10": 5.0, "rev-vdW-DF2": 5.0, "RPBE": 5.0}, "highest_filled_and_lowest_empty_level_from_the_upper_vacuum_eV": {"r²SCAN+rVV10": [-3.91, -3.36], "HSE06+rVV10": [-4.17, -3.29]}}, "top_of_the_path": {"height_A": 2.04, "nearest_neighbours_A": {"Te": [2.91, 2.91, 2.91]}, "guest_hirshfeld_moment_muB": 0.03, "guest_bader_charge_e": 0.74, "largest_move_of_a_sheet_atom_A": 1.17, "cell_moment_muB": {"r²SCAN+rVV10": 1.0, "HSE06+rVV10": 1.0, "rev-vdW-DF2": 1.0, "RPBE": 1.0}, "highest_filled_and_lowest_empty_level_from_the_upper_vacuum_eV": {"r²SCAN+rVV10": [-4.59, -4.31], "HSE06+rVV10": [-4.78, -4.31]}, "energy_of_bending_the_sheet_alone_eV": 2.52}, "path": {"about": "From above to below, in r²SCAN+rVV10, without the finer mesh. Energies count from the landing from above, and the images' include the smearing's entropy.", "steps": [{"minimum_eV": 0.0, "height_A": 4.4, "nearest_neighbours_A": {"Te": [3.41, 3.41, 3.41]}}, {"hop": "climbed", "top_eV": 2.84, "images_height_A": [4.4, 4.01, 3.48, 2.78, 2.04, 1.33, 0.69, 0.41, -0.01], "images_eV": [0.0, 0.34, 1.21, 2.34, 2.84, 2.5, 2.01, 1.88, 1.85], "images_cell_moment_muB": [5.0, 5.0, 1.0, 1.0, 1.0, 1.0, 1.0, 1.0, 1.0]}, {"minimum_eV": 1.85, "height_A": -0.01, "nearest_neighbours_A": {"Te": [3.06, 3.06, 3.06, 3.06, 3.07, 3.07], "Mo": [3.7, 3.71, 3.72, 3.73, 3.73, 3.74]}}, {"hop": "a copy of another by symmetry", "top_eV": 2.84, "images_height_A": [0.01, -0.41, -0.69, -1.33, -2.04, -2.78, -3.48, -4.01, -4.4], "images_eV": [1.85, 1.88, 2.01, 2.5, 2.84, 2.34, 1.21, 0.34, 0.0], "images_cell_moment_muB": [1.0, 1.0, 1.0, 1.0, 1.0, 1.0, 1.0, 5.0, 5.0]}, {"minimum_eV": 0.0, "height_A": -4.4, "nearest_neighbours_A": {"Te": [3.41, 3.41, 3.41]}}], "crosses_this_far_from_the_axis_A": 0.0}, "structures": {"about": "Cartesian positions in Å, from r²SCAN+rVV10, of the guest and of 24 of the sheet's atoms about its way.", "cell": [[15.928, 3.065, 0.0], [-10.619, 12.261, 0.0], [0.0, 0.0, 18.0]], "empty": ["Te 1.80 -1.00 1.67", "Te 1.80 -1.00 -1.67", "Mo -1.86 3.22 0.00", "Te 0.00 1.91 1.51", "Te 0.00 1.90 -1.51", "Te -1.76 5.14 1.86", "Te -1.76 5.14 -1.86", "Mo 3.71 -0.03 0.00", "Mo 1.85 3.23 0.00", "Te 3.54 2.03 1.79", "Te 3.54 2.03 -1.79", "Te -3.57 -4.09 1.83", "Te -3.57 -4.09 -1.83", "Mo -1.83 -3.14 0.00", "Te 0.00 -4.06 1.80", "Te 0.00 -4.06 -1.80", "Mo -3.72 -0.03 0.00", "Te -1.80 -1.00 1.67", "Te -1.80 -1.00 -1.67", "Te -3.55 2.03 1.79", "Te -3.55 2.03 -1.79", "Mo 1.83 -3.14 0.00", "Te 3.58 -4.09 1.83", "Te 3.57 -4.09 -1.83"], "landing_from_above": ["K 0.00 0.00 4.40", "Te 1.78 -1.03 1.69", "Te 1.77 -1.02 -1.69", "Mo -1.81 3.18 0.00", "Te 0.00 2.06 1.69", "Te 0.00 2.04 -1.69", "Te -1.77 5.15 1.83", "Te -1.77 5.14 -1.83", "Mo 3.66 -0.02 0.00", "Mo 1.81 3.18 0.00", "Te 3.53 2.04 1.79", "Te 3.52 2.04 -1.78", "Te -3.57 -4.11 1.83", "Te -3.57 -4.10 -1.83", "Mo -1.84 -3.16 0.00", "Te 0.00 -4.07 1.79", "Te 0.00 -4.07 -1.78", "Mo -3.66 -0.03 0.00", "Te -1.78 -1.03 1.69", "Te -1.77 -1.02 -1.69", "Te -3.53 2.03 1.79", "Te -3.53 2.03 -1.78", "Mo 1.85 -3.16 0.00", "Te 3.58 -4.11 1.83", "Te 3.58 -4.11 -1.83"], "top_of_the_path": ["K 0.00 0.00 2.35", "Te 2.51 -1.46 2.11", "Te 1.69 -0.98 -1.30", "Mo -1.84 3.30 0.10", "Te 0.01 2.90 2.11", "Te 0.00 1.95 -1.30", "Te -1.83 5.34 1.82", "Te -1.76 5.11 -1.87", "Mo 3.77 -0.05 0.10", "Mo 1.83 3.32 0.09", "Te 3.53 2.06 1.83", "Te 3.43 1.99 -1.72", "Te -3.71 -4.26 1.82", "Te -3.55 -4.08 -1.87", "Mo -1.93 -3.24 0.10", "Te 0.02 -4.08 1.83", "Te 0.01 -3.97 -1.72", "Mo -3.79 -0.07 0.09", "Te -2.52 -1.44 2.11", "Te -1.69 -0.97 -1.30", "Te -3.54 2.03 1.83", "Te -3.44 1.97 -1.72", "Mo 1.96 -3.25 0.09", "Te 3.73 -4.29 1.81", "Te 3.57 -4.12 -1.87"]}, "run_times": ["relaxation with r²SCAN+rVV10 in our DFT code (3 atoms): 9 s on 8 vCPUs (AMD EPYC).", "starting structures, relaxed by the learned potential PET-MAD-S 1.6 (62 atoms): 40 s on 4 vCPUs (AMD EPYC).", "r²SCAN+rVV10 relaxations in our DFT code, with searches for lower electronic states, 27 runs (62 to 63 atoms): 270 to 2,900 s each on 16 vCPUs (AMD EPYC, Intel Xeon).", "a search for resting places and paths, by the learned potential PET-MAD-S 1.6 (63 atoms): 443 s on 8 vCPUs (Intel Xeon).", "r²SCAN+rVV10 climbing elastic band in our DFT code, with a search for lower electronic states at its top (63 atoms): 2,025 s on 16 vCPUs (AMD EPYC).", "single points in our DFT code, with searches for lower electronic states, by r²SCAN+rVV10, rev-vdW-DF2, RPBE, 6 runs (1 to 63 atoms): 61 to 3,324 s each on 16 vCPUs (AMD EPYC, AMD EPYC 9755, Intel Xeon, Intel Xeon 6975P-C).", "HSE06+rVV10 single point in our DFT code, started from r²SCAN+rVV10's, with searches for lower electronic states, 2 runs (63 atoms): 77 to 114 s each on one H100.", "single points in our DFT code, with searches for lower electronic states, by r²SCAN+rVV10 (62 atoms): 520 s on 16 vCPUs (AMD EPYC).", "HSE06+rVV10 single point in our DFT code, started from r²SCAN+rVV10's, with searches for lower electronic states, 2 runs (1 to 62 atoms): 13 to 86 s each on one H200.", "r²SCAN+rVV10 relaxation of the solid metal in our DFT code (1 atoms): 17 s on 8 vCPUs (AMD EPYC)."]}